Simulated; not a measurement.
{"formula": "ZnV2O4", "space_group": "I4_1/a", "property": "phonon spectrum", "method": {"name": "harmonic phonons by finite displacements in r²SCAN+U", "program": "The DFT code for the forces and phonopy 4.13 for the interpolation, with our own scripts for the force constants and sums", "known_error": "In our tests of r²SCAN on magnetic insulators, mostly with a U, the highest optical frequency at Γ, without any longitudinal shift, was typically 1% from the measured one and at worst 35% (17 crystals), and the entropy, which lacks the spins' part, up to 22% too low (4)."}, "notes": ["The force constants are from frozen waves at 4 distinct wavevectors, on a superlattice that is at least 11 Å across.", "Its magnetic state has less symmetry than its space group, as has any distortion that comes with it, which can split modes, and where it makes two kinds of one named point, the softer is listed.", "The LO–TO splitting is from Born charges and ε∞ found by perturbation theory with PBEsol+U, on the crystal as relaxed in PBEsol+U, so the longitudinal modes and the highest frequency are less sure than the rest.", "The sums over the modes are given whether or not the crystal survives to each temperature, and leave out anharmonicity, thermal expansion and the spins' part.", "An instability between the calculated wavevectors could be missed, as could a weak one to a uniform strain.", "The Debye temperature is that of a Debye spectrum with the same mean frequency, and can lie far from the usual one, which rests on the sound waves.", "The dispersion's lines are in the reciprocal axes of the conventional cell, and run from Γ up to the wave that doubles the primitive cell. A point with * is interpolated, which is least sure for the lowest branches, and can make a real mode imaginary. At ζ = 0 the longitudinal modes have their shift for that direction.", "Wavevectors q are in the reciprocal axes of the conventional cell.", "The remaining notes are on the crystal's structure and ground state.", "In our tests on oxides, the gap in r²SCAN with a U missed measured ones by 0.5 eV on average, and was about as often too wide as too narrow.", "r²SCAN+U can choose the wrong magnetic order, or give one to a crystal that really has none.", "With a U, an order of the d orbitals can distort a crystal far more than it really does."], "caution": "Some of these results are doubtful; see the notes after them.", "structure": {"origin_choice": 2, "cell": {"a": 5.976, "c": 8.332}, "sites": [["Zn", "4a", 0, 0.25, 0.125], ["V", "8d", 0, 0, 0.5], ["O", "16f", 0.0077, 0.0194, 0.7397]], "relaxed_in": "r²SCAN+U (U = 1 eV on V)", "starting_structure": "a measured one from the Crystallography Open Database"}, "values": {"has_imaginary_modes": false, "highest_frequency_cm-1": 695, "optical_frequencies_at_gamma_cm-1": [169, 169, 169, 181, 181, 182, 182, 182, 197, 260, 270, 335, 339, 339, 356, 356, 362, 396, 412, 416, 417, 418, 418, 425, 456, 456, 472, 477, 484, 484, 487, 569, 591, 592, 592, 602, 602, 646, 679], "frequencies_at_zone_boundary_cm-1": {"q = (1/2, 0, 1/2)": [102, 104, 125, 130, 155, 167, 173, 180, 191, 235, 241, 253, 258, 262, 276, 319, 321, 359, 370, 374, 383, 405, 416, 420, 425, 427, 431, 450, 460, 461, 512, 526, 528, 539, 562, 571, 580, 582, 605, 633, 645, 695], "q = (1/2, 1/2, 0)": [114, 115, 147, 148, 165, 167, 172, 172, 227, 232, 250, 252, 261, 263, 280, 281, 327, 329, 364, 367, 383, 394, 425, 426, 435, 438, 439, 443, 447, 451, 531, 536, 542, 547, 554, 555, 584, 584, 616, 624, 652, 656], "q = (0, 0, 1)": [115, 117, 147, 148, 165, 165, 173, 176, 244, 244, 255, 255, 255, 265, 282, 282, 331, 331, 377, 380, 405, 405, 420, 423, 423, 427, 444, 444, 458, 462, 532, 541, 545, 545, 554, 557, 582, 589, 615, 615, 647, 647]}, "dispersion_cm-1": {"(ζ, 0, 0)": {"ζ = 0": [0, 0, 0, 169, 169, 173, 181, 182, 182, 183, 187, 197, 260, 270, 335, 339, 346, 356, 357, 362, 396, 412, 416, 417, 418, 421, 425, 456, 472, 477, 484, 484, 487, 550, 569, 591, 592, 593, 602, 646, 663, 679], "ζ = 1/2*": [95, 108, 139, 152, 158, 162, 174, 193, 194, 202, 218, 244, 247, 286, 299, 317, 319, 359, 368, 373, 380, 405, 416, 419, 423, 431, 440, 451, 452, 455, 519, 522, 529, 541, 564, 575, 577, 583, 608, 636, 640, 683], "ζ = 1": [115, 117, 147, 148, 165, 165, 173, 176, 244, 244, 255, 255, 255, 265, 282, 282, 331, 331, 377, 380, 405, 405, 420, 423, 423, 427, 444, 444, 458, 462, 532, 541, 545, 545, 554, 557, 582, 589, 615, 615, 647, 647]}, "(ζ, ζ, 0)": {"ζ = 0": [0, 0, 0, 169, 169, 173, 181, 182, 182, 183, 187, 197, 260, 270, 335, 339, 346, 356, 357, 362, 396, 412, 416, 417, 418, 421, 425, 456, 472, 477, 484, 484, 487, 550, 569, 591, 592, 593, 602, 646, 663, 679], "ζ = 1/4*": [72, 77, 137, 157, 159, 166, 173, 176, 183, 200, 212, 218, 253, 281, 315, 322, 333, 356, 361, 370, 382, 405, 414, 420, 424, 430, 435, 451, 453, 464, 497, 506, 524, 547, 559, 578, 590, 596, 606, 639, 642, 681], "ζ = 1/2": [114, 115, 147, 148, 165, 167, 172, 172, 227, 232, 250, 252, 261, 263, 280, 281, 327, 329, 364, 367, 383, 394, 425, 426, 435, 438, 439, 443, 447, 451, 531, 536, 542, 547, 554, 555, 584, 584, 616, 624, 652, 656]}, "(0, 0, ζ)": {"ζ = 0": [0, 0, 0, 169, 169, 172, 181, 181, 182, 183, 183, 197, 260, 279, 339, 339, 342, 356, 356, 362, 396, 412, 417, 418, 418, 418, 456, 456, 469, 472, 484, 484, 487, 531, 569, 592, 592, 602, 602, 646, 669, 679], "ζ = 1/2*": [75, 79, 137, 153, 156, 157, 181, 183, 185, 209, 212, 214, 270, 278, 320, 323, 330, 365, 370, 376, 378, 408, 419, 419, 423, 427, 451, 455, 460, 461, 503, 505, 520, 533, 575, 584, 587, 595, 596, 637, 644, 681], "ζ = 1": [115, 117, 147, 148, 165, 165, 173, 176, 244, 244, 255, 255, 255, 265, 282, 282, 331, 331, 377, 380, 405, 405, 420, 423, 423, 427, 444, 444, 458, 462, 532, 541, 545, 545, 554, 557, 582, 589, 615, 615, 647, 647]}}, "density_of_states": {"bin_width_cm-1": 40, "percent_of_modes": [0, 1, 3, 7, 10, 5, 6, 5, 5, 8, 13, 8, 3, 8, 9, 4, 4, 1]}, "mean_frequency_cm-1": 377, "mean_frequency_by_element_cm-1": {"Zn": 188, "V": 294, "O": 467}, "debye_temperature_of_the_mean_frequency_K": 724, "widest_gap_cm-1": 7, "branch_groups": [{"branches": 30, "range_cm-1": [0, 477], "kinetic_energy_percent": {"O": 44, "V": 36, "Zn": 20}}, {"branches": 12, "range_cm-1": [484, 695], "kinetic_energy_percent": {"O": 89}}], "zero_point_energy_meV_per_atom": 70.2, "vibrational_free_energy_meV_per_atom": {"50 K": 70, "100 K": 69, "200 K": 63, "298 K": 49, "600 K": -28, "1000 K": -186}, "vibrational_entropy_J_per_K_mol_atoms": {"50 K": 0.6, "100 K": 3.1, "200 K": 10.0, "298 K": 16.6, "600 K": 31.4, "1000 K": 43.6}, "isochoric_heat_capacity_J_per_K_mol_atoms": {"50 K": 1.7, "100 K": 6.1, "200 K": 14.2, "298 K": 18.7, "600 K": 23.1, "1000 K": 24.2}, "isochoric_specific_heat_at_298_K_J_per_g_K": 0.565, "mean_on_site_force_constant_N_per_m": {"Zn": 166, "V": 310, "O": 221}, "rms_displacement_along_one_axis_at_298_K_Å": {"Zn": 0.072, "V": 0.062, "O": 0.07}, "rms_displacement_along_one_axis_at_0_K_Å": {"Zn": 0.04, "V": 0.038, "O": 0.051}, "rms_displacement_by_axis_at_298_K_Å": {"Zn": {"c": 0.072, "perpendicular to c": 0.073}, "V": {"c": 0.062, "perpendicular to c": 0.062}, "O": {"c": 0.069, "perpendicular to c": 0.07}}}, "ground_state": {"method": "r²SCAN+U", "program": "dft", "energy_above_hull_meV_per_atom": 0, "magnetic_order": "antiferromagnetic"}, "notes_on_the_results": {"notes": ["The optical frequencies at Γ are without the shift of the longitudinal modes, which takes none above the highest.", "The zone's boundary is listed only where a wave doubles the cell. The softest mode there has 47% of its kinetic energy on V, 28% on Zn and 25% on O. V moves furthest.", "The forces are those of its calculated antiferromagnetic order at 0 K.", "Its d or f orbitals are ordered, and how its modes split depends on which of their states the search found.", "The remaining notes are on the crystal's structure and ground state.", "The crystal's relaxation began in space group Fd-3m with 14 atoms in the primitive cell, and didn't keep that symmetry."]}, "run_times": {"this_property": ["r²SCAN+U single point, 97 runs (spin-polarised): from 80 s (28 atoms, 108 k-points) to 21 min (56 atoms, 54 k-points) on 16 vCPUs, summing to 9.5 h.", "PBEsol+U single point, 2 runs (28 atoms, 36 k-points, spin-polarised): 35 to 84 s each on 4 vCPUs.", "PBEsol+U search for the lowest filling of the orbitals (28 atoms, 8 k-points, spin-polarised, light settings): 3.9 min on 4 vCPUs (Intel Xeon).", "PBEsol+U relaxation, 2 runs (28 atoms, spin-polarised): 61 s (150 k-points, 2 steps) and 1.8 min (36 k-points, 7 steps) on 16 vCPUs.", "PBEsol+U single point with band energies, 3 runs (28 atoms, 150 k-points, spin-polarised): from 30 s (bands at 10 k-points) to 54 s (bands at 54 k-points) on 16 vCPUs (AMD EPYC), summing to 1.9 min.", "PBEsol+U DFPT permittivity and Born charges with their ground state (28 atoms, 72 k-points, 96-point k-mesh for the field's response in a reduced basis, spin-polarised): 7.4 min on 16 vCPUs (AMD EPYC).", "phonopy, phonon spectrum and thermal properties from given force constants (14 atoms): 6 s on 4 vCPUs (AMD EPYC).", "phonopy, phonon density of states from given force constants (14 atoms): 4 s on 4 vCPUs (AMD EPYC).", "phonopy, phonon dispersion from given force constants (14 atoms): 1 s on 4 vCPUs (AMD EPYC).", "Together these used 156 vCPU-hours."]}}